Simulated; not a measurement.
{"formula": "Nb3SeI6Cl", "space_group": "P3m1", "property": "orbital make-up of the electronic states", "method": {"name": "r²SCAN+rVV10, with Löwdin's projections of the states", "program": "our DFT code", "known_error": "In our tests on 61 crystals, our DFT code and VASP agreed within 0.05 eV on a centre and 1 point on a share nine times in ten, but another choice of orbitals often changes a share by 10 to 60% of itself, and typically moves a centre by 0.1 eV, or by 0.3 for an early metal's d and 0.7 for a metal's p."}, "notes": ["Our DFT code projects the states on free atoms' orbitals, made orthogonal by Löwdin's method, and our own script averages over energy, so counts and shares are approximate.", "A shell's centre is the mean energy of the middle 80% of its filled states, over all its element's atoms, and its marks are the means around their 10% and 90% points. Its count includes its share of the bonds, so a formally empty shell has one too.", "Energies are from the valence-band top, and states are counted down to −17 eV. A shell may have gaps between its marks, so its centre is a mean and needn't be a level. Weight in a distant band can pull a mark far out, and the centre too.", "The shares of the highest filled and the lowest empty state are means over any states that are degenerate with them. Those within 0.3 eV can differ, since a flatter band nearby can outweigh that state.", "The rest of the states lies in shells that aren't named, such as most elements' outer s, or in no orbital, as between the atoms. Most metals' empty p shells aren't projected on, so their neighbours' counts and shares take in part of that weight.", "These states are calculated without spin–orbit coupling, which would split I 5p and Se 4p."], "caution": "The crystal's structure or ground state is in some doubt; see the notes after the results.", "values": {"filled_shells": {"Nb 4d": {"electrons_per_atom": 4.1, "centre_eV": -2.16, "lower_mark_eV": null, "upper_mark_eV": -0.1}, "Se 4p": {"electrons_per_atom": 4.2, "centre_eV": -2.97, "lower_mark_eV": -4.6, "upper_mark_eV": -1.4}, "I 5p": {"electrons_per_atom": 5.1, "centre_eV": -2.92, "lower_mark_eV": -4.7, "upper_mark_eV": -1.1}, "Cl 3p": {"electrons_per_atom": 5.5, "centre_eV": -3.77, "lower_mark_eV": -5.0, "upper_mark_eV": -2.0}}, "shares_within_0.3_eV_of_the_valence_band_top_percent": {"Nb 4d": 80, "I 5p": 14, "Se 4p": 3, "Cl 3p": 1, "the rest": 2}, "shares_within_0.3_eV_of_the_conduction_band_bottom_percent": {"Nb 4d": 70, "I 5p": 25, "Se 4p": 1, "the rest": 4}, "shares_of_the_highest_filled_state_percent": {"Nb 4d": 70, "I 5p": 25, "Se 4p": 2, "the rest": 3}, "shares_of_the_lowest_empty_state_percent": {"Nb 4d": 74, "I 5p": 20, "Se 4p": 1, "the rest": 5}}, "structure": {"cell": {"a": 7.489, "c": 6.867}, "sites": [["Nb", "3d", 0.1335, 0.8665, 0], ["Se", "1a", 0, 0, 0.2675], ["I", "3d", 0.5023, 0.4977, 0.2319], ["I", "3d", 0.8299, 0.1701, 0.7286], ["Cl", "1b", "1/3", "2/3", 0.8334]], "relaxed_in": "r²SCAN+rVV10", "starting_structure": "a calculated one, made by putting other elements into a structure from the Materials Project or the Crystallography Open Database and relaxing it with the learned potential PET-OMat"}, "ground_state": {"method": "r²SCAN+rVV10", "program": "our DFT code", "energy_above_hull_meV_per_atom": 40, "magnetic_order": "none"}, "notes_on_the_results": {"notes": ["Part of Nb 4d lies far down, among the s bands, which pull its lower mark down to −6.7 eV, so that isn't given as a value.", "The remaining notes are on the crystal's structure and ground state.", "At its size, the gap in r²SCAN+rVV10 is typically 20 to 40% too narrow, by our tests, and can be under half the real one."]}, "run_times": {"this_property": ["Our DFT code, r²SCAN+rVV10 single point with density of states (11 atoms, 5×5×5 k-mesh, 648-point k-mesh for the density of states): 56 s on 16 vCPUs (Intel Xeon)."]}}